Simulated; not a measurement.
{"material": "amorphous Zr₄₃Hf₃₆Mg₂₁ oxide", "family": "amorphous high-κ oxides", "design": {"base": "Zr", "second": "Hf", "second_percent": 36, "third": "Mg", "third_percent": 21, "fourth": null, "fourth_percent": 0, "nitrogen": 0}, "nominal_atomic_percent": {"Hf": 12.9, "Mg": 7.53, "O": 64.16, "Zr": 15.41}, "method": "One cell of this glass, which learned potentials quenched from the melt and DFT then relaxed. One cell's values scatter about the glass's. Springs kept the hot anions from pairing. So fast a quench leaves more disorder than a real glass has, and the composition may really crystallise or unmix. VASP then calculated the cells in r²SCAN+rVV10 at one k-point, without spin. A cell counts as relaxed if no force is over 0.15 eV/Å. A learned potential proposes how the ions follow a strain or a field, and directions in which it slides are pinned. That can leave one cell's modulus a fifth too high. The moduli are Voigt's averages, an upper bound. Neighbours are counted within 1.32 times the cation's usual distance to its three nearest anions, and their means are over the cations. The mean bond length averages each kind of bond's median. The formation energy is from the elements' crystals and molecules, whose runs had their own cutoff and k-meshes, with no correction. The electrons' responses are plain r²SCAN's. The spectrum is of independent electrons on a finer mesh, with the empty bands raised by HSE06's shift. Tauc's line is fitted where α is 30,000 to 200,000 per cm, and no gap is given where it ends well below the cells' lowest transitions. The index is at 633 nm, from ε∞ in a finite field, with that spectrum's dispersion.", "check_against_measurements": {"summary": "Against measurements on dense films and bulk glasses of oxides and oxynitrides, this method's mean error, and its root-mean-square error in a change, were: density 1% low and 5% (45 cases); Young's modulus 18% low and 21% (29 cases); index 1% high and 3% (34 cases); dielectric constant κ 3% low and 37% (76 cases); Tauc gap 13% low and 23% (31 cases, and 1 with no value). Over amorphous materials of all sorts, they were 1% high and 2% for 50 bond lengths, and 1% high and 13% for 53 coordination numbers. No formation energy or thermal conductivity was compared.", "properties": {"density": {"bar": "met", "least_change_taken_as_resolved": "12%"}, "Young's modulus": {"bar": "missed, with an error in a change of 21% (23% among films), against a bar of 11% and 64% for predicting no change", "least_change_taken_as_resolved": "26%"}, "refractive index": {"bar": "missed, with an error in a change of 4.1% among films, against a bar of 3.5% and 19% for predicting no change", "least_change_taken_as_resolved": "7%"}, "dielectric constant κ": {"bar": "missed, with an error in a change of 37% (45% among films), against a bar of 15% and 90% for predicting no change", "least_change_taken_as_resolved": "57%"}, "Tauc gap": {"bar": "missed, with an error in a change of 23%, against a bar of 9% and 39% for predicting no change", "least_change_taken_as_resolved": "26%"}, "mean bond length": {"bar": "missed, with an error in a change of 2.7% among films, against a bar of 2% and 22% for predicting no change", "least_change_taken_as_resolved": "4%"}, "mean coordination number": {"bar": "missed, with an error in a change of 13% (15% among films), against a bar of 10% and 69% for predicting no change", "least_change_taken_as_resolved": "17%"}}}, "known_limit": "In the comparison with measurements, five of nine films with much La or Zr had a calculated κ of 1.6 to 1.8 times the measured one, though two of LaLuO₃ had a third too little. So a rise in κ that comes from adding either may not be real.", "atoms_in_the_cell": {"Hf": 13, "Mg": 7, "O": 63, "Zr": 15}, "density_g_per_cm3": 6.749, "youngs_modulus_gpa": 131.127, "mean_coordination": 6.229, "mean_bond_length_angstrom": 2.106, "formation_energy_ev_per_atom": -3.592, "static_dielectric_constant": 18.564, "refractive_index": 2.073, "tauc_gap_ev": 5.426, "bulk_modulus_gpa": 118.174, "shear_modulus_gpa": 49.856, "electronic_dielectric_constant": 4.169, "hse06_gap_between_levels_at_gamma_ev": 5.182, "failures": [], "structure_from_the_learned_potential": {"cubic_cell_side_angstrom": 10.633, "positions_angstrom": {"Hf": [[9.109, 5.725, 7.83], [8.613, 8.652, 3.032], [8.048, 2.615, 5.391], [10.569, 4.15, 0.054], [8.203, 0.128, 7.475], [8.987, 7.509, 0.031], [10.16, 2.567, 7.898], [0.606, 1.426, 4.852], [8.7, 5.963, 4.688], [2.778, 9.975, 3.945], [5.769, 5.191, 5.88], [0.053, 8.569, 5.742], [3.542, 6.644, 3.859]], "Mg": [[1.526, 7.174, 1.341], [6.113, 5.792, 2.447], [6.808, 8.121, 6.193], [5.832, 10.607, 4.661], [2.723, 4.276, 1.337], [10.625, 3.533, 2.851], [8.328, 10.626, 10.572]], "O": [[6.897, 1.618, 4.078], [4.131, 9.787, 5.625], [10.347, 9.443, 3.906], [5.563, 8.191, 7.858], [1.34, 0.206, 0.092], [5.936, 5.591, 0.443], [2.389, 7.999, 4.918], [1.09, 3.219, 1.327], [0.828, 2.973, 9.357], [4.997, 7.059, 5.593], [9.021, 4.045, 9.079], [1.408, 10.345, 5.702], [4.473, 10.438, 2.944], [1.427, 5.54, 0.05], [1.627, 8.14, 10.153], [9.164, 0.075, 1.881], [9.268, 1.157, 8.978], [9.067, 3.047, 1.098], [7.324, 4.413, 4.741], [7.541, 6.241, 6.506], [7.583, 8.557, 1.041], [5.116, 8.373, 10.489], [4.944, 7.492, 2.648], [7.17, 10.112, 9.081], [3.924, 2.949, 2.472], [7.059, 10.02, 6.094], [10.112, 7.028, 8.977], [0.648, 5.04, 7.808], [4.899, 5.059, 3.899], [5.102, 0.756, 7.599], [9.148, 5.564, 0.66], [8.666, 8.033, 5.012], [9.512, 2.243, 3.835], [1.376, 0.634, 3.076], [4.235, 0.662, 10.424], [9.807, 9.37, 10.223], [4.973, 3.31, 5.937], [9.804, 9.429, 7.326], [9.33, 4.031, 6.435], [1.461, 8.056, 7.394], [5.637, 4.901, 7.939], [3.356, 2.401, 8.103], [7.621, 6.441, 9.258], [6.262, 2.861, 9.855], [10.218, 7.931, 1.697], [7.279, 2.146, 7.166], [2.137, 8.825, 2.365], [6.867, 9.484, 3.379], [3.624, 3.239, 10.584], [10.276, 6.515, 6.067], [7.834, 6.652, 3.041], [1.401, 0.729, 8.214], [3.112, 1.42, 4.965], [1.455, 3.241, 4.132], [3.575, 6.597, 8.39], [6.651, 0.696, 1.138], [2.766, 5.189, 5.334], [6.666, 3.383, 1.775], [10.316, 5.085, 3.961], [2.491, 5.845, 2.452], [1.034, 2.697, 6.446], [3.292, 9.631, 8.176], [9.538, 1.3, 6.208]], "Zr": [[5.622, 9.181, 1.798], [7.497, 4.292, 0.076], [0.518, 9.96, 1.709], [7.992, 1.735, 2.344], [3.562, 8.117, 6.803], [5.382, 2.774, 7.991], [2.366, 1.784, 9.891], [3.539, 3.341, 4.359], [0.741, 9.556, 8.967], [5.099, 2.205, 0.948], [1.611, 6.509, 8.887], [5.51, 6.653, 9.303], [5.164, 9.94, 9.092], [3.082, 0.712, 6.923], [0.842, 4.674, 5.697]]}}, "structure_relaxed_by_dft": {"cubic_cell_side_angstrom": 10.619, "positions_angstrom": {"Hf": [[9.098, 5.713, 7.814], [8.603, 8.643, 3.028], [8.042, 2.615, 5.387], [10.558, 4.136, 0.056], [8.197, 0.132, 7.465], [8.969, 7.502, 0.029], [10.169, 2.556, 7.89], [0.598, 1.419, 4.839], [8.693, 5.955, 4.675], [2.774, 9.974, 3.935], [5.755, 5.187, 5.861], [0.068, 8.552, 5.736], [3.528, 6.65, 3.858]], "Mg": [[1.519, 7.152, 1.348], [6.095, 5.774, 2.44], [6.789, 8.111, 6.171], [5.821, 10.6, 4.656], [2.728, 4.271, 1.327], [0.001, 3.518, 2.837], [8.317, 0.005, 10.558]], "O": [[6.888, 1.617, 4.079], [4.117, 9.779, 5.62], [10.356, 9.41, 3.892], [5.548, 8.193, 7.838], [1.34, 0.209, 0.093], [5.918, 5.586, 0.439], [2.368, 7.993, 4.919], [1.114, 3.189, 1.312], [0.841, 2.981, 9.34], [4.978, 7.055, 5.58], [9.027, 4.033, 9.066], [1.398, 10.337, 5.697], [4.467, 10.438, 2.943], [1.431, 5.528, 0.058], [1.607, 8.129, 10.154], [9.15, 0.06, 1.894], [9.269, 1.147, 8.974], [9.07, 3.033, 1.1], [7.314, 4.407, 4.734], [7.529, 6.235, 6.49], [7.566, 8.539, 1.047], [5.109, 8.375, 10.469], [4.931, 7.479, 2.643], [7.161, 10.1, 9.071], [3.925, 2.937, 2.468], [7.048, 10.005, 6.087], [10.093, 7.015, 8.963], [0.642, 5.026, 7.8], [4.886, 5.056, 3.897], [5.085, 0.762, 7.575], [9.143, 5.556, 0.659], [8.666, 8.024, 5.008], [9.496, 2.245, 3.833], [1.366, 0.627, 3.071], [4.227, 0.661, 10.411], [9.787, 9.358, 10.224], [4.962, 3.304, 5.93], [9.793, 9.416, 7.318], [9.324, 4.025, 6.417], [1.454, 8.046, 7.39], [5.634, 4.905, 7.917], [3.351, 2.41, 8.101], [7.615, 6.416, 9.247], [6.281, 2.854, 9.837], [10.199, 7.905, 1.694], [7.273, 2.138, 7.159], [2.143, 8.8, 2.363], [6.853, 9.472, 3.383], [3.644, 3.249, 10.562], [10.269, 6.498, 6.057], [7.806, 6.642, 3.037], [1.389, 0.746, 8.21], [3.098, 1.414, 4.949], [1.451, 3.235, 4.121], [3.566, 6.593, 8.387], [6.648, 0.693, 1.136], [2.763, 5.195, 5.334], [6.659, 3.392, 1.779], [10.304, 5.074, 3.944], [2.481, 5.818, 2.462], [1.05, 2.684, 6.437], [3.268, 9.631, 8.17], [9.527, 1.296, 6.202]], "Zr": [[5.61, 9.169, 1.792], [7.498, 4.292, 0.08], [0.519, 9.927, 1.701], [7.982, 1.725, 2.348], [3.55, 8.116, 6.798], [5.37, 2.783, 7.985], [2.361, 1.788, 9.892], [3.534, 3.337, 4.348], [0.732, 9.557, 8.956], [5.102, 2.204, 0.945], [1.6, 6.5, 8.878], [5.499, 6.648, 9.288], [5.151, 9.936, 9.068], [3.066, 0.733, 6.912], [0.842, 4.663, 5.687]]}}, "run_times": ["melt and quench on the learned potential PET-MAD-S 1.6 (with VASP's single points, to correct its pressure), 6 runs (98 to 103 atoms): 4,504 to 8,647 s each on 4 vCPUs (AMD EPYC, Intel Xeon).", "r²SCAN+rVV10 relaxation in VASP, 6 runs (98 to 103 atoms): 249 to 519 s each on 16 vCPUs (AMD EPYC, Intel Xeon).", "r²SCAN response to a field in VASP, 4 runs (98 to 103 atoms): 863 to 1,608 s each on 16 vCPUs (AMD EPYC, Intel Xeon).", "r²SCAN+rVV10 force constants in VASP, 4 runs (98 to 103 atoms): 374 to 962 s each on 16 vCPUs (AMD EPYC, Intel Xeon).", "r²SCAN+rVV10 elastic constants in VASP, 4 runs (98 to 103 atoms): 916 to 1,345 s each on 16 vCPUs (AMD EPYC, Intel Xeon).", "HSE06 levels in VASP, 4 runs (98 to 103 atoms): 202 to 348 s each on 16 vCPUs (AMD EPYC, Intel Xeon).", "r²SCAN optical spectrum in VASP, 4 runs (98 to 103 atoms): 494 to 888 s each on 16 vCPUs (AMD EPYC, Intel Xeon).", "r²SCAN+rVV10 elastic constants in VASP, with no result, 2 runs: 962 to 1,221 s each on 16 vCPUs (AMD EPYC)."]}